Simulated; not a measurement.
{"series": "Guests on Se's site in Sb2Se3 (Pnma)", "what_changes": "the guest", "about": "These values are gathered from the members' own records, and the series may have further members that aren't given here. A pair of members is compared in the methods that have both. The methods disagree on it if two put it in opposite orders, each by more than any stated margin, and it's otherwise too close to tell if one is within that margin. Signs are counted likewise. A percentage is null where the mean size is within the margin. Agreement between methods doesn't show that they're right.", "quantities": [{"quantity": "the donor level, at which it stops being positive, in eV below the conduction-band bottom", "methods_and_checks": ["Each member is one guest atom in a supercell at one k-point, corrected for the cell's size, and usually by a larger cell in r²SCAN, which in narrow gaps has four. With VASP its structures were searched for in PBEsol and relaxed in r²SCAN, with rVV10 where that is named. The hybrids HSE06 and DD-RSH-CAM, in our DFT code, start mainly from those and from each other's, and r²SCAN's levels are set against HSE06's band edges, so the three aren't independent. Spin–orbit coupling is left out. Where an element has several sites, members may be on different ones. A value that isn't settled is left out, and the members' own records have further doubts. On 104 measured levels r²SCAN was 14% of the gap off on average, which passed our mark. It missed on 3d metals on a site and in Ge. On 105 measured levels HSE06 was 13% of the gap off on average, which passed our mark. It missed on 3d metals on a site, on interstitials and in Ge. On 98 measured levels DD-RSH-CAM was 16% of the gap off on average, which passed our mark. It missed on 3d metals on a site, on interstitials, in Ge, on single acceptors, on interstitial hydrogen and on 3d metals. The tests of the method as it's run here weren't blind: the calculation, and our rules for which values count, were refined after results on those cases had been seen, though nothing was fitted to them. In earlier blind tests against measurement, all three passed our mark on hydrogen and missed it on single donors, and r²SCAN passed it on 3d metals and missed it on single acceptors. A level in the gap is never negative, so the tally of signs says nothing here."], "members": [{"member": "H", "note": "It is (+1/−1) in each method.", "r²SCAN+rVV10": 0.43, "HSE06": 0.34, "DD-RSH-CAM": 0.34}, {"member": "B", "note": "It is (+1/−1) in r²SCAN+rVV10 and DD-RSH-CAM. It is (+1/−3) in HSE06.", "r²SCAN+rVV10": 0.41, "HSE06": 0.37, "DD-RSH-CAM": 0.34}, {"member": "C", "note": "It is (+2/−2) in each method.", "r²SCAN+rVV10": 0.76, "HSE06": 0.74, "DD-RSH-CAM": 0.69}, {"member": "N", "note": "It is (+1/−1) in each method.", "r²SCAN+rVV10": 1.09, "HSE06": 1.04, "DD-RSH-CAM": 1.0}, {"member": "O", "note": "None was found in each method."}, {"member": "F", "note": "It is (+1/−1) in each method.", "r²SCAN+rVV10": 0.36, "HSE06": 0.25, "DD-RSH-CAM": 0.26}, {"member": "Si", "note": "It is (+2/0) in each method.", "r²SCAN+rVV10": 0.72, "HSE06": 0.68, "DD-RSH-CAM": 0.66}, {"member": "P", "note": "It is (+1/−1) in each method.", "r²SCAN+rVV10": 0.83, "HSE06": 0.8, "DD-RSH-CAM": 0.76}, {"member": "S", "note": "It is (+2/0) in each method.", "r²SCAN+rVV10": 1.39, "HSE06": 1.35, "DD-RSH-CAM": 1.32}, {"member": "Cl", "note": "It is (+1/−1) in each method.", "r²SCAN+rVV10": 0.21, "HSE06": 0.18, "DD-RSH-CAM": 0.16}, {"member": "Ge", "note": "It is (+2/0) in each method.", "r²SCAN+rVV10": 0.82, "HSE06": 0.78, "DD-RSH-CAM": 0.75}, {"member": "As", "note": "It is (+5/−1) in each method.", "r²SCAN+rVV10": 0.99, "HSE06": 0.98, "DD-RSH-CAM": 0.94}, {"member": "Br", "note": "It is (+1/−1) in each method.", "r²SCAN+rVV10": 0.22, "HSE06": 0.19, "DD-RSH-CAM": 0.17}, {"member": "Sn", "note": "It is (+2/0) in r²SCAN+rVV10. It is (+4/0) in HSE06 and DD-RSH-CAM.", "r²SCAN+rVV10": 0.82, "HSE06": 0.81, "DD-RSH-CAM": 0.78}, {"member": "Te", "note": "It is (+2/0) in each method.", "r²SCAN+rVV10": 1.16, "HSE06": 1.14, "DD-RSH-CAM": 1.11}, {"member": "I", "note": "It is (+1/−1) in each method.", "r²SCAN+rVV10": 0.25, "HSE06": 0.21, "DD-RSH-CAM": 0.18}, {"member": "Bi", "note": "It is (+1/−1) in each method.", "r²SCAN+rVV10": 0.59, "HSE06": 0.58, "DD-RSH-CAM": 0.55}], "agreement": {"margin": 0.05, "all methods": {"on_each_member's_sign": {"agree": 16, "disagree": 0}, "on_each_pair's_order": {"agree": 109, "disagree": 0, "too_close_to_tell": 11}}, "HSE06 against r²SCAN+rVV10": {"on_each_member's_sign": {"agree": 16, "disagree": 0}, "on_each_pair's_order": {"agree": 109, "disagree": 0, "too_close_to_tell": 11}, "mean_difference": -0.0381, "mean_absolute_difference_as_percent_of_the_mean_size": 5.5, "mean_absolute_difference_in_changes_between_members_as_percent_of_their_mean_size": 6.7}, "DD-RSH-CAM against r²SCAN+rVV10": {"on_each_member's_sign": {"agree": 16, "disagree": 0}, "on_each_pair's_order": {"agree": 111, "disagree": 0, "too_close_to_tell": 9}, "mean_difference": -0.065, "mean_absolute_difference_as_percent_of_the_mean_size": 9.4, "mean_absolute_difference_in_changes_between_members_as_percent_of_their_mean_size": 4.8}}}, {"quantity": "the acceptor level, at which it turns negative, in eV above the valence-band top", "methods_and_checks": ["Each member is one guest atom in a supercell at one k-point, corrected for the cell's size, and usually by a larger cell in r²SCAN, which in narrow gaps has four. With VASP its structures were searched for in PBEsol and relaxed in r²SCAN, with rVV10 where that is named. The hybrids HSE06 and DD-RSH-CAM, in our DFT code, start mainly from those and from each other's, and r²SCAN's levels are set against HSE06's band edges, so the three aren't independent. Spin–orbit coupling is left out. Where an element has several sites, members may be on different ones. A value that isn't settled is left out, and the members' own records have further doubts. On 104 measured levels r²SCAN was 14% of the gap off on average, which passed our mark. It missed on 3d metals on a site and in Ge. On 105 measured levels HSE06 was 13% of the gap off on average, which passed our mark. It missed on 3d metals on a site, on interstitials and in Ge. On 98 measured levels DD-RSH-CAM was 16% of the gap off on average, which passed our mark. It missed on 3d metals on a site, on interstitials, in Ge, on single acceptors, on interstitial hydrogen and on 3d metals. The tests of the method as it's run here weren't blind: the calculation, and our rules for which values count, were refined after results on those cases had been seen, though nothing was fitted to them. In earlier blind tests against measurement, all three passed our mark on hydrogen and missed it on single donors, and r²SCAN passed it on 3d metals and missed it on single acceptors. A level in the gap is never negative, so the tally of signs says nothing here."], "members": [{"member": "H", "note": "It is (+1/−1) in each method.", "r²SCAN+rVV10": 0.98, "HSE06": 1.1, "DD-RSH-CAM": 1.03}, {"member": "B", "note": "It is (+1/−1) in r²SCAN+rVV10 and DD-RSH-CAM. It is (+1/−3) in HSE06.", "r²SCAN+rVV10": 1.0, "HSE06": 1.08, "DD-RSH-CAM": 1.03}, {"member": "C", "note": "It is (+2/−2) in each method.", "r²SCAN+rVV10": 0.66, "HSE06": 0.7, "DD-RSH-CAM": 0.68}, {"member": "N", "note": "It is (+1/−1) in each method.", "r²SCAN+rVV10": 0.33, "HSE06": 0.4, "DD-RSH-CAM": 0.37}, {"member": "O", "note": "None was found in each method."}, {"member": "F", "note": "It is (+1/−1) in each method.", "r²SCAN+rVV10": 1.05, "HSE06": 1.19, "DD-RSH-CAM": 1.11}, {"member": "Si", "note": "It is (0/−2) in each method.", "r²SCAN+rVV10": 0.98, "HSE06": 1.03, "DD-RSH-CAM": 1.0}, {"member": "P", "note": "It is (+1/−1) in each method.", "r²SCAN+rVV10": 0.58, "HSE06": 0.64, "DD-RSH-CAM": 0.61}, {"member": "S", "note": "None is counted, though there may be one, in each method."}, {"member": "Cl", "note": "It is (+1/−1) in each method.", "r²SCAN+rVV10": 1.21, "HSE06": 1.26, "DD-RSH-CAM": 1.21}, {"member": "Ge", "note": "It is (0/−2) in each method.", "r²SCAN+rVV10": 0.98, "HSE06": 1.04, "DD-RSH-CAM": 1.0}, {"member": "As", "note": "It is (+5/−1) in each method.", "r²SCAN+rVV10": 0.42, "HSE06": 0.47, "DD-RSH-CAM": 0.44}, {"member": "Br", "note": "It is (+1/−1) in each method.", "r²SCAN+rVV10": 1.19, "HSE06": 1.25, "DD-RSH-CAM": 1.2}, {"member": "Sn", "note": "It is (0/−2) in each method.", "r²SCAN+rVV10": 1.11, "HSE06": 1.17, "DD-RSH-CAM": 1.13}, {"member": "Te", "note": "None is counted, though there may be one, in each method."}, {"member": "I", "note": "It is (+1/−1) in each method.", "r²SCAN+rVV10": 1.16, "HSE06": 1.23, "DD-RSH-CAM": 1.19}, {"member": "Bi", "note": "It is (+1/−1) in each method.", "r²SCAN+rVV10": 0.82, "HSE06": 0.86, "DD-RSH-CAM": 0.82}], "agreement": {"margin": 0.05, "all methods": {"on_each_member's_sign": {"agree": 14, "disagree": 0}, "on_each_pair's_order": {"agree": 78, "disagree": 0, "too_close_to_tell": 13}}, "HSE06 against r²SCAN+rVV10": {"on_each_member's_sign": {"agree": 14, "disagree": 0}, "on_each_pair's_order": {"agree": 78, "disagree": 0, "too_close_to_tell": 13}, "mean_difference": 0.0679, "mean_absolute_difference_as_percent_of_the_mean_size": 7.6, "mean_absolute_difference_in_changes_between_members_as_percent_of_their_mean_size": 9.1}, "DD-RSH-CAM against r²SCAN+rVV10": {"on_each_member's_sign": {"agree": 14, "disagree": 0}, "on_each_pair's_order": {"agree": 79, "disagree": 0, "too_close_to_tell": 12}, "mean_difference": 0.025, "mean_absolute_difference_as_percent_of_the_mean_size": 2.8, "mean_absolute_difference_in_changes_between_members_as_percent_of_their_mean_size": 5.9}}}, {"quantity": "formation energy from the elements at 0 K, with the Fermi level in mid-gap, in eV", "methods_and_checks": ["The guest comes from its element at 0 K, and any atom that it replaces returns to its own, so no compound limits their chemical potentials. The Fermi level is in the middle of HSE06's gap, and each method has its own lowest charge there. The elements have r²SCAN's structures and magnetic orders in each method, but for weak moments and moves worth under 0.05 eV, and any change that r²SCAN found in a larger supercell is added in each. Unless it's noted otherwise, the r²SCAN and rev-vdW-DF2 values are VASP's, shifted by our DFT code's difference from it on single points in r²SCAN. The HSE06 value comes from the same code and supercells as its levels, with no dispersion forces. The rev-vdW-DF2 value comes from single points in VASP on r²SCAN's structures and spins, at each charge within 0.5 eV of the lowest in r²SCAN. HSE06's and rev-vdW-DF2's formation energies haven't been checked against measurements."], "members": [{"member": "H", "r²SCAN+rVV10": 1.29, "HSE06": 1.08, "rev-vdW-DF2": 1.31}, {"member": "B", "r²SCAN+rVV10": 2.02, "HSE06": 1.74, "rev-vdW-DF2": 1.92}, {"member": "C", "r²SCAN+rVV10": 4.15, "HSE06": 4.26, "rev-vdW-DF2": 4.12}, {"member": "N", "r²SCAN+rVV10": 2.01, "HSE06": 2.27, "rev-vdW-DF2": 2.02}, {"member": "O", "r²SCAN+rVV10": -1.13, "HSE06": -1.06, "rev-vdW-DF2": -1.14}, {"member": "F", "r²SCAN+rVV10": -2.34, "HSE06": -2.35, "rev-vdW-DF2": -2.26}, {"member": "Si", "note": "The charge in mid-gap is 0 in r²SCAN+rVV10, +2 in HSE06, +2 in rev-vdW-DF2.", "r²SCAN+rVV10": 1.97, "HSE06": 1.8, "rev-vdW-DF2": 1.78}, {"member": "P", "r²SCAN+rVV10": 1.16, "HSE06": 1.15, "rev-vdW-DF2": 1.08}, {"member": "S", "r²SCAN+rVV10": -0.01, "HSE06": 0.02, "rev-vdW-DF2": -0.04}, {"member": "Cl", "r²SCAN+rVV10": -0.89, "HSE06": -0.66, "rev-vdW-DF2": -0.92}, {"member": "Ge", "r²SCAN+rVV10": 1.59, "HSE06": 1.52, "rev-vdW-DF2": 1.37}, {"member": "As", "r²SCAN+rVV10": 1.02, "HSE06": 0.99, "rev-vdW-DF2": 0.99}, {"member": "Br", "r²SCAN+rVV10": -0.39, "HSE06": -0.35, "rev-vdW-DF2": -0.4}, {"member": "Sn", "r²SCAN+rVV10": 1.31, "HSE06": 1.29, "rev-vdW-DF2": 1.16}, {"member": "Te", "r²SCAN+rVV10": 0.44, "HSE06": 0.4, "rev-vdW-DF2": 0.41}, {"member": "I", "r²SCAN+rVV10": 0.13, "HSE06": 0.16, "rev-vdW-DF2": 0.06}, {"member": "Bi", "r²SCAN+rVV10": 1.21, "HSE06": 1.19, "rev-vdW-DF2": 1.14}], "agreement": {"margin": 0.1, "all methods": {"on_each_member's_sign": {"agree": 15, "disagree": 0, "too_close_to_tell": 2}, "on_each_pair's_order": {"agree": 123, "disagree": 2, "too_close_to_tell": 11}}, "HSE06 against r²SCAN+rVV10": {"on_each_member's_sign": {"agree": 16, "disagree": 0, "too_close_to_tell": 1}, "on_each_pair's_order": {"agree": 127, "disagree": 0, "too_close_to_tell": 9}, "mean_difference": -0.00529, "mean_absolute_difference_as_percent_of_the_mean_size": 7.1, "mean_absolute_difference_in_changes_between_members_as_percent_of_their_mean_size": 9.0}, "rev-vdW-DF2 against r²SCAN+rVV10": {"on_each_member's_sign": {"agree": 15, "disagree": 0, "too_close_to_tell": 2}, "on_each_pair's_order": {"agree": 125, "disagree": 0, "too_close_to_tell": 11}, "mean_difference": -0.0553, "mean_absolute_difference_as_percent_of_the_mean_size": 5.0, "mean_absolute_difference_in_changes_between_members_as_percent_of_their_mean_size": 5.0}}}, {"quantity": "its charge with the Fermi level in mid-gap", "methods_and_checks": ["Each member is one guest atom in a supercell at one k-point, corrected for the cell's size, and usually by a larger cell in r²SCAN, which in narrow gaps has four. With VASP its structures were searched for in PBEsol and relaxed in r²SCAN, with rVV10 where that is named. The hybrids HSE06 and DD-RSH-CAM, in our DFT code, start mainly from those and from each other's, and r²SCAN's levels are set against HSE06's band edges, so the three aren't independent. Spin–orbit coupling is left out. Where an element has several sites, members may be on different ones. A value that isn't settled is left out, and the members' own records have further doubts. On 104 measured levels r²SCAN was 14% of the gap off on average, which passed our mark. It missed on 3d metals on a site and in Ge. On 105 measured levels HSE06 was 13% of the gap off on average, which passed our mark. It missed on 3d metals on a site, on interstitials and in Ge. On 98 measured levels DD-RSH-CAM was 16% of the gap off on average, which passed our mark. It missed on 3d metals on a site, on interstitials, in Ge, on single acceptors, on interstitial hydrogen and on 3d metals. The tests of the method as it's run here weren't blind: the calculation, and our rules for which values count, were refined after results on those cases had been seen, though nothing was fitted to them. In earlier blind tests against measurement, all three passed our mark on hydrogen and missed it on single donors, and r²SCAN passed it on 3d metals and missed it on single acceptors. In the tallies, a charge of 0 or two equal charges count as too close to tell."], "members": [{"member": "H", "r²SCAN+rVV10": 1.0, "HSE06": 1.0, "DD-RSH-CAM": 1.0}, {"member": "B", "r²SCAN+rVV10": 3.0, "HSE06": 3.0, "DD-RSH-CAM": 3.0}, {"member": "C", "r²SCAN+rVV10": -2.0, "HSE06": -2.0, "DD-RSH-CAM": -2.0}, {"member": "N", "r²SCAN+rVV10": -1.0, "HSE06": -1.0, "DD-RSH-CAM": -1.0}, {"member": "O", "r²SCAN+rVV10": 0.0, "HSE06": 0.0, "DD-RSH-CAM": 0.0}, {"member": "F", "r²SCAN+rVV10": 1.0, "HSE06": 1.0, "DD-RSH-CAM": 1.0}, {"member": "Si", "r²SCAN+rVV10": 0.0, "HSE06": 2.0, "DD-RSH-CAM": 2.0}, {"member": "P", "r²SCAN+rVV10": -1.0, "HSE06": -1.0, "DD-RSH-CAM": -1.0}, {"member": "S", "r²SCAN+rVV10": 0.0, "HSE06": 0.0, "DD-RSH-CAM": 0.0}, {"member": "Cl", "r²SCAN+rVV10": 1.0, "HSE06": 1.0, "DD-RSH-CAM": 1.0}, {"member": "Ge", "r²SCAN+rVV10": 0.0, "HSE06": 0.0, "DD-RSH-CAM": 0.0}, {"member": "As", "r²SCAN+rVV10": -1.0, "HSE06": -1.0, "DD-RSH-CAM": -1.0}, {"member": "Br", "r²SCAN+rVV10": 1.0, "HSE06": 1.0, "DD-RSH-CAM": 1.0}, {"member": "Sn", "r²SCAN+rVV10": 0.0, "HSE06": 0.0, "DD-RSH-CAM": 0.0}, {"member": "Te", "r²SCAN+rVV10": 0.0, "HSE06": 0.0, "DD-RSH-CAM": 0.0}, {"member": "I", "r²SCAN+rVV10": 1.0, "HSE06": 1.0, "DD-RSH-CAM": 1.0}, {"member": "Bi", "r²SCAN+rVV10": 1.0, "HSE06": 1.0, "DD-RSH-CAM": 1.0}], "agreement": {"all methods": {"on_each_member's_sign": {"agree": 11, "disagree": 0, "too_close_to_tell": 6}, "on_each_pair's_order": {"agree": 97, "disagree": 6, "too_close_to_tell": 33}}, "HSE06 against r²SCAN+rVV10": {"on_each_member's_sign": {"agree": 11, "disagree": 0, "too_close_to_tell": 6}, "on_each_pair's_order": {"agree": 97, "disagree": 6, "too_close_to_tell": 33}, "mean_difference": 0.118, "mean_absolute_difference_as_percent_of_the_mean_size": 14.3, "mean_absolute_difference_in_changes_between_members_as_percent_of_their_mean_size": 18.8}, "DD-RSH-CAM against r²SCAN+rVV10": {"on_each_member's_sign": {"agree": 11, "disagree": 0, "too_close_to_tell": 6}, "on_each_pair's_order": {"agree": 97, "disagree": 6, "too_close_to_tell": 33}, "mean_difference": 0.118, "mean_absolute_difference_as_percent_of_the_mean_size": 14.3, "mean_absolute_difference_in_changes_between_members_as_percent_of_their_mean_size": 18.8}}}, {"quantity": "the distance from the guest to its nearest atom at that charge, in Å", "methods_and_checks": ["It is VASP's, in the first supercell, after a search in PBEsol, and wasn't checked against measurement. Each functional relaxes from the last one's structure, and stops once it's predicted to gain under 8 meV more (16 in r²SCAN, after its first step), so distances may be a few hundredths of an Å off its own minimum, or still the last one's."], "members": [{"member": "H", "r²SCAN+rVV10": 1.75}, {"member": "B", "r²SCAN+rVV10": 2.05}, {"member": "C", "r²SCAN+rVV10": 2.11}, {"member": "N", "r²SCAN+rVV10": 2.11}, {"member": "O", "r²SCAN+rVV10": 2.04}, {"member": "F", "r²SCAN+rVV10": 2.02}, {"member": "Si", "r²SCAN+rVV10": 2.42}, {"member": "P", "r²SCAN+rVV10": 2.57}, {"member": "S", "r²SCAN+rVV10": 2.54}, {"member": "Cl", "r²SCAN+rVV10": 2.77}, {"member": "Ge", "r²SCAN+rVV10": 2.58}, {"member": "As", "r²SCAN+rVV10": 2.63}, {"member": "Br", "r²SCAN+rVV10": 2.91}, {"member": "Sn", "r²SCAN+rVV10": 2.82}, {"member": "Te", "r²SCAN+rVV10": 2.87}, {"member": "I", "r²SCAN+rVV10": 3.1}, {"member": "Bi", "r²SCAN+rVV10": 2.78}]}]}